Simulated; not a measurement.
{"formula": "CuCrTaO6", "space_group": "P4_2nm", "property": "effective masses", "method": {"name": "r²SCAN+U without spin–orbit coupling or phonons, as the bare bands' conductivity masses, averaged over each edge's carriers at 300 K", "program": "The DFT code and BoltzTraP2 26.3.1", "known_error": "We have no test on magnets, whose masses depend strongly on the functional and the U."}, "notes": ["A carrier's mass is the harmonic mean over directions.", "The distance to the next band is the least at one k-point, among the states within 0.1 eV of the edge.", "A density-of-states mass is that of one band with both spins which would hold as many carriers.", "The moments are held in their order, which a real crystal may have lost at 300 K. Another order, even of nearly the same energy, can halve or double a heavy mass.", "These masses can depend strongly on the U, and with the same U two codes differed by a quarter in one of our tests. Real carriers in such a crystal may hop as small polarons, which are left out.", "The remaining notes are on the crystal's structure and ground state.", "r²SCAN binds monovalent Cu in oxides too weakly against divalent Cu and the metal, by about 0.1 eV for each Cu atom in our test against measurement. So it makes Cu₂O unstable against CuO and Cu, though the real one is stable.", "r²SCAN+U can choose the wrong magnetic order, or give one to a crystal that really has none."], "caution": "Some of these results are doubtful; see the notes after them.", "values": {"electron_mass_mₑ": 0.73, "electron_masses_by_direction_mₑ": {"in the ab plane": 0.54, "along c": 2.2}, "electron_density_of_states_mass_mₑ": 0.49, "effective_density_of_conduction_states_at_300_K_per_cm3": 8.6e+18, "conduction_bottom_at": "Γ", "distance_to_the_next_conduction_band_of_its_spin_eV": 0.1, "distance_to_the_conduction_bottom_of_the_other_spin_eV": 1.94, "hole_mass_mₑ": 2.5, "hole_masses_by_direction_mₑ": {"in the ab plane": 1.9, "along c": 6.2}, "hole_density_of_states_mass_mₑ": 3.2, "effective_density_of_valence_states_at_300_K_per_cm3": 1.4e+20, "valence_top_at": "Z", "distance_to_the_next_valence_band_of_its_spin_eV": 0.0, "distance_to_the_valence_top_of_the_other_spin_eV": 0.44}, "structure": {"cell": {"a": 4.549, "c": 8.952}, "sites": [["Cu", "2a", 0, 0, 0], ["Cr", "2a", 0, 0, 0.3343], ["Ta", "2a", 0, 0, 0.6635], ["O", "4c", 0.1962, 0.1962, 0.4976], ["O", "4c", 0.1942, 0.1942, 0.1742], ["O", "4c", 0.2092, 0.2092, 0.8299]], "relaxed_in": "r²SCAN+U (U = 1 eV on Cr)", "starting_structure": "a calculated one from the Alexandria database"}, "ground_state": {"method": "r²SCAN+U", "program": "dft", "energy_above_hull_meV_per_atom": 75, "magnetic_order": "ferrimagnetic"}, "notes_on_the_results": {"notes": ["Two bands of one spin meet at the valence top, to within 5 meV.", "HSE06 puts the valence top at Γ, so the holes' masses may differ from these.", "The gap of these bands, 0.22 eV, is well under HSE06's, 1.39, but HSE06 can overstate the gaps of such compounds, so either may be the nearer.", "The real crystal may be a metal, without these band edges.", "The remaining notes are on the crystal's structure and ground state.", "The crystal has moments on Cu, which has no U, and in our tests on such compounds so narrow a gap in r²SCAN+U was typically a seventh of HSE06's."]}, "run_times": {"this_property": ["r²SCAN+U single point with band energies, 6 runs (18 atoms, 192 k-points, spin-polarised): from 15 s (bands at 40 k-points) to 83 s (bands at 320 k-points) on 16 vCPUs (AMD EPYC), summing to 4.6 min.", "r²SCAN+U single point with band energies (18 atoms, 192 k-points, bands at 1 k-point, spin-polarised): 29 s on 4 vCPUs (AMD EPYC).", "BoltzTraP2, band interpolation and Boltzmann transport (18 atoms, 10 bands, 526 irreducible k-points): 21 s on 4 vCPUs (Intel Xeon).", "Together these used 77 vCPU-minutes."]}}